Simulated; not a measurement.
{"film": "amorphous In–Ga oxide (In:Ga = 1:1)", "defect": "one H in an oxygen vacancy", "method": "Plane-wave PAW DFT in VASP 6.6.1, with the potentials In_d, Ga_d_GW, Zn, O and H, at 450 eV, in a periodic amorphous cell of about 72 metal atoms, made self-consistent at the one k-point (¼, ¼, ¼). Each run begins with a rough one in PBEsol, which in a charged cell gives a BRMIX warning, as it starts from neutral atoms. Every run is a single point at a structure that r²SCAN relaxed in our DFT code, in a cell that a learned potential had quenched. A defect's structure is a minimum from a search about one site. It needn't be the lowest there, nor its charge the stable one. The cell has one defect for about 100 O, and a uniform background cancels any charge. Its O are matched to the perfect film's by the least movement, which also names any vacant site, and a distance from the defect is from the nearest of that site and its H. r²SCAN and LAK are meta-GGAs, and HSE06 is a screened hybrid. A quadrupole coupling, as NMR sees it, is C_Q = eQV_zz/h, where V_zz is the largest principal value in size of the electric field gradient at the nucleus, with the atoms at rest and no spin. η is that tensor's asymmetry, from 0 to 1, and near 1 the sign of C_Q means little. Q is 2.85783 for ²H, −25.58 for ¹⁷O, 772 for ¹¹⁵In, 107 for ⁷¹Ga and 122 for ⁶⁷Zn, in mb (Pyykkö, Mol. Phys. 116, 1328, 2018), the last good to 8%. The cores are frozen, so their polarisation is left out. The atoms described are any H, any hydroxyl's O, the nearest metal to any H on metal and, where electrons are trapped, the nearby metal or pair of metals whose spheres gain most s electrons in r²SCAN. Beside an H, those must also match the metals that hold the electrons in our DFT code. If that leaves no O or no metal, the most changed one is added, which is that within 4 Å whose 1s level the defect moves most, up or down. In, Ga and Zn count as bonded to O within 2.65, 2.35 and 2.5 Å, and to H within 2.45, 2.2 and 2.25, and H to O within 1.3.", "film's_making": "The film is modelled by 8 cubic, periodic and stoichiometric cells of 180 atoms, with no surface and no hydrogen of their own. A learned potential cooled each from a melt, at 10 K/ps from 1,900 to 700 K, at no pressure. r²SCAN relaxed the cells to zero pressure, though a cube keeps a shear stress of about 1 GPa, and aged them: it put a vacancy (neutral, and +2) or a proton at each O, or a hydride beside each metal atom, relaxed, undid that and relaxed again, and kept any form that was over 0.04 eV lower with no O–O or metal–metal bond. A wider search can still find lower ones. A sputtered or ALD film isn't made so, and its structure may differ.", "known_errors": "Against PySCF's r²SCAN with all electrons in 11 small molecules, the gradients at In, Ga and Zn were on average 10 to 12% too small with the usual potentials, and 2 to 4% with semicore ones, which free the next s and p shells. With either they were about 4% too small at O, and 3% too large at H. In four cells of amorphous InGaZnO₄, semicore potentials raised In's by 10%, Ga's by 9% and Zn's by 4%. No value here is corrected for that. In five defects' cells with the usual potentials, a cutoff of 600 eV or four k-points moved an element's in r²SCAN by under 1% on average. No larger cell was tried, and no second code has repeated a film.", "lab_check": "Against seven measured couplings of Zn, Ga and O in crystalline oxides and hydroxides, r²SCAN's median miss was 20%, which misses our bar of 15%, LAK's 20% and HSE06's 18%. r²SCAN's were 20 to 26% too small at three Ga, 43% at the one Zn, and up to 17% too large at three O. With semicore potentials, which we tried afterwards, its median miss was 18%. We found none at In or H, or in a film.", "series": "Quadrupole couplings: single H atoms in oxygen vacancies in amorphous In–Ga oxide (In:Ga = 1:1)", "cell": {"name": "cell 5, site 125", "atoms_with_no_defect": "In36 Ga36 O108", "side_Å": 13.21, "film's_density_g/cm³": 6.02}, "charge": "−1", "hydrogen_is": "H on metal", "metals_about_the_vacant_site_in_the_perfect_film": "InGa2", "atoms_within_4_Å_of_the_defect_or_described_below,_by_their_numbers_in_this_cell,_xyz_in_Å": "the vacant site: 1.96 1.74 -2.63; H 179: 0.00 0.00 0.00; Ga 46: 0.51 -0.17 1.45; In 5: 1.48 0.27 -2.57; O 98: 1.38 1.57 -0.92; In 23: 1.67 2.50 -4.46; Ga 48: -0.07 2.39 -0.09; In 29: 2.68 3.19 -0.82; O 145: -1.21 -0.09 2.26; O 116: 4.14 3.18 -2.49; O 177: -1.75 1.88 -0.78; O 85: 4.18 0.25 -3.01; O 75: -1.62 -2.18 0.21; O 77: 1.05 -1.96 1.66; Ga 62: -2.53 -0.71 1.10; O 176: -0.07 2.30 1.77; O 101: 1.66 4.46 -3.62; O 153: 2.51 -1.04 -1.17; O 168: -0.59 0.11 -3.10; Ga 53: -0.02 -3.04 0.62; O 144: 1.73 -0.85 -4.36; O 132: 1.94 0.43 2.43; In 3: 4.24 0.15 -0.83; O 120: -1.01 3.00 -3.41; O 161: 3.68 2.37 -5.42; In 15: 5.08 1.93 -3.84; O 165: 0.58 4.02 -0.59; O 105: 4.02 1.94 0.18; Ga 60: -1.74 1.48 -2.67; In 19: -0.08 4.78 -2.38; O 151: -3.63 -0.65 -0.37; O 169: 0.91 -3.50 -0.89; Ga 63: -1.59 2.01 2.83; Ga 59: -2.94 -2.27 -1.11; In 25: 3.94 5.16 -2.85; In 9: -0.18 -0.44 -5.18; In 17: 3.69 -1.50 -4.16; O 126: -3.17 1.59 1.82", "about_this_form": ["A wider search in r²SCAN has since found a lower form at this site and charge.", "In r²SCAN this form's highest filled level lies over the conduction edge or within 0.3 eV of it, so in a larger cell the band may take its electrons.", "Its H is bonded as at charge +1, and metals nearby trap the two further electrons. Except in Ga-rich films with no In, such forms nearly always lie over their site's form at +1 in HSE06, even with the Fermi level at the conduction edge."], "nuclei": [{"nucleus": "²H of atom 179", "is": "an H on metal", "neighbours_(and_how_many_O_each_metal_has)": "Ga at 1.54 Å (3 O); nearest O at 2.29 and 2.57 Å", "C_Q_MHz": {"r²SCAN": 0.077, "LAK": 0.08, "HSE06": 0.078}, "η": {"r²SCAN": 0.09, "LAK": 0.09, "HSE06": 0.09}}, {"nucleus": "¹⁷O of atom 165", "is": "the most changed O within 4 Å", "neighbours_(and_how_many_O_each_metal_has)": "Ga at 1.83 Å (4 O), In at 2.06 Å (5 O), In at 2.26 Å (5 O)", "from_the_defect_Å": 3.36, "in_the_perfect_film": "Ga at 1.79 Å (4 O), In at 2.08 Å (6 O), In at 2.14 Å (5 O)", "moved_from_there_Å": 0.42, "in_the_perfect_film_in_r²SCAN": {"C_Q_MHz": 5.13, "η": 0.43}, "C_Q_MHz": {"r²SCAN": 4.13, "LAK": 3.86, "HSE06": 4.27}, "η": {"r²SCAN": 0.56, "LAK": 0.54, "HSE06": 0.58}}, {"nucleus": "⁷¹Ga of atom 46", "is": "the nearest metal to an H on metal", "neighbours": "O at 1.84, 1.88 and 1.90 Å; H at 1.54 Å; nearest metal In at 3.02 Å", "from_the_defect_Å": 1.54, "in_the_perfect_film": "O at 1.83, 1.83, 1.84 and 1.87 Å; nearest metal Ga at 2.92 Å", "moved_from_there_Å": 0.13, "in_the_perfect_film_in_r²SCAN": {"C_Q_MHz": -9.2, "η": 0.91}, "C_Q_MHz": {"r²SCAN": -31.8, "LAK": -31.8, "HSE06": -32.7}, "η": {"r²SCAN": 0.09, "LAK": 0.09, "HSE06": 0.1}}, {"nucleus": "¹¹⁵In of atom 23", "is": "a metal with a share of the trapped electrons", "neighbours": "O at 2.14, 2.23 and 2.24 Å; nearest metal In at 2.93 Å", "from_the_defect_Å": 2.0, "in_the_perfect_film": "O at 2.05, 2.08, 2.11 and 2.13 Å; nearest metal Ga at 3.38 Å", "moved_from_there_Å": 0.06, "s_electrons_gained_in_r²SCAN": 0.22, "in_the_perfect_film_in_r²SCAN": {"C_Q_MHz": 226, "η": 0.85}, "C_Q_MHz": {"r²SCAN": -257, "LAK": -275, "HSE06": -275}, "η": {"r²SCAN": 0.24, "LAK": 0.23, "HSE06": 0.23}}, {"nucleus": "¹¹⁵In of atom 5", "is": "a metal with a share of the trapped electrons", "neighbours": "O at 2.10, 2.13, 2.15 and 2.18 Å; nearest metal In at 2.93 Å", "from_the_defect_Å": 1.54, "in_the_perfect_film": "O at 2.08, 2.08, 2.08, 2.16 and 2.18 Å; nearest metal In at 3.30 Å", "moved_from_there_Å": 0.65, "s_electrons_gained_in_r²SCAN": 0.05, "in_the_perfect_film_in_r²SCAN": {"C_Q_MHz": -183, "η": 0.74}, "C_Q_MHz": {"r²SCAN": 227, "LAK": 219, "HSE06": 233}, "η": {"r²SCAN": 0.77, "LAK": 0.76, "HSE06": 0.79}}], "other_atoms_within_4_Å": {"columns": "the atom (and its neighbours), its distance from the defect in Å, C_Q in MHz in the perfect film in r²SCAN, the same here in r²SCAN, LAK and HSE06, and η here in r²SCAN", "rows": ["O 98 (In2Ga, was InGa2) 1.81 5.15 5.25 4.90 5.46 0.40", "Ga 48 (4 O) 2.39 -15.6 -11.6 -11.5 -11.9 0.45", "In 29 (5 O) 2.44 184 368 363 384 0.58", "O 145 (Ga4) 2.57 3.72 3.11 3.00 3.21 0.32", "O 116 (In3) 2.61 3.30 5.20 4.83 5.50 0.13", "O 177 (Ga3) 2.69 6.09 6.08 5.72 6.26 0.10", "O 85 (In3) 2.70 6.52 4.85 4.55 5.15 0.12", "O 75 (Ga3) 2.72 5.23 5.66 5.24 5.88 0.49", "O 77 (InGa2) 2.77 4.88 3.68 3.41 3.90 0.65", "Ga 62 (4 O) 2.85 -26.0 -24.6 -24.9 -25.8 0.79", "O 176 (InGa2) 2.90 5.64 5.53 5.25 5.66 0.54", "O 101 (In3Ga, was In2Ga) 2.92 1.88 1.36 1.25 1.39 0.07", "O 153 (In2Ga) 2.96 5.97 5.39 5.10 5.58 0.35", "O 168 (In2Ga) 3.06 5.40 5.21 4.91 5.44 0.58", "Ga 53 (4 O) 3.10 -7.1 -8.7 -8.7 -9.0 0.80", "O 144 (In3) 3.12 4.68 5.90 5.50 6.25 0.57", "O 132 (In2Ga) 3.14 5.40 5.30 4.83 5.64 0.58", "In 3 (5 O) 3.31 84 92 91 97 0.94", "O 120 (In2Ga) 3.32 4.96 5.66 5.39 5.92 0.14", "O 161 (In2Ga) 3.34 5.44 5.08 4.74 5.34 0.28", "In 15 (5 O) 3.35 -100 -98 -96 -103 0.49", "O 105 (In3) 3.49 5.71 5.67 5.17 5.98 0.84", "Ga 60 (4 O) 3.51 15.1 15.8 15.9 16.5 0.28", "In 19 (5 O, was 6 O) 3.68 274 274 273 287 0.65", "O 151 (InGa2) 3.71 5.46 5.40 5.01 5.65 0.80", "O 169 (Ga3) 3.72 5.21 5.77 5.37 6.00 0.53", "Ga 63 (5 O) 3.82 -12.1 -9.8 -9.9 -10.2 0.81", "Ga 59 (4 O) 3.88 25.3 25.8 26.0 26.6 0.43", "In 25 (5 O) 3.96 -292 321 317 336 0.92", "In 9 (6 O) 3.97 -201 211 210 223 0.64", "In 17 (5 O) 3.98 226 -203 -202 -216 0.85", "O 126 (InGa2) 3.99 3.09 3.49 3.36 3.61 0.25"]}, "run_times": ["r²SCAN ground state, with core levels and field gradients, in VASP, 2 runs (180 atoms): 792 to 919 s each on 16 vCPUs (AMD EPYC, Intel Xeon).", "LAK ground state, with core levels and field gradients, in VASP (180 atoms): 611 s on 16 vCPUs (AMD EPYC).", "HSE06 ground state, with core levels and field gradients, in VASP (180 atoms): 3,616 s on 16 vCPUs (Intel Xeon)."]}